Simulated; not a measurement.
{"formula": "Bi2Ti4O11", "space_group": "C2/c", "property": "electric field gradients and quadrupole couplings", "method": {"name": "r²SCAN", "program": "dft", "known_error": "In our tests on 74 crystals, 83 quadrupole couplings of various elements lay typically 10% from the measured ones, and within 25% four times in five, though small ones can be far off."}, "notes": ["The gradients are for atoms at rest. Vzz is the tensor's principal value of largest size. A coupling is the size of eQVzz/h, for the isotope's tabulated quadrupole moment Q (Stone, IAEA, INDC(NDS)-0833, 2021, and for Bi arXiv:2503.19488). A site's number counts its element's sites in the structure's order. The gradients are calculated with harder PAW data than usual, which can change the gradients at elements other than Bi by about a tenth.", "Spin–orbit coupling is left out, which can move the gradients at and beside Bi. In our tests it moved some heavy elements' by next to nothing, and Bi's in Bi₂Se₃ by over half."], "caution": "Some of these results are doubtful; see the notes after them.", "values": {"sites": {"Bi": {"Vzz_1e21_V_per_m2": -52.6, "asymmetry": 0.29, "Vzz_axis": "at 35° to its shortest bond (to O)", "isotope": "209Bi", "quadrupole_coupling_size_MHz": 537, "highest_NQR_line_MHz": 88.8}, "Ti1": {"Vzz_1e21_V_per_m2": -1.26, "asymmetry": 0.29, "isotope": "49Ti", "quadrupole_coupling_size_MHz": 7.54, "highest_NQR_line_MHz": 1.6}, "Ti2": {"Vzz_1e21_V_per_m2": 2.66, "asymmetry": 0.48, "isotope": "49Ti", "quadrupole_coupling_size_MHz": 15.9, "highest_NQR_line_MHz": 3.33}, "O1": {"Vzz_1e21_V_per_m2": -1.91, "asymmetry": 0.04, "isotope": "17O", "quadrupole_coupling_size_MHz": 1.18, "highest_NQR_line_MHz": 0.354}, "O2": {"Vzz_1e21_V_per_m2": 1.5, "asymmetry": 0.28, "isotope": "17O", "quadrupole_coupling_size_MHz": 0.926, "highest_NQR_line_MHz": 0.274}, "O3": {"Vzz_1e21_V_per_m2": -2.45, "asymmetry": 0.7, "isotope": "17O", "quadrupole_coupling_size_MHz": 1.51, "highest_NQR_line_MHz": 0.421}, "O4": {"Vzz_1e21_V_per_m2": -2.74, "asymmetry": 0.26, "isotope": "17O", "quadrupole_coupling_size_MHz": 1.69, "highest_NQR_line_MHz": 0.502}, "O5": {"Vzz_1e21_V_per_m2": 5.33, "asymmetry": 0.83, "isotope": "17O", "quadrupole_coupling_size_MHz": 3.3, "highest_NQR_line_MHz": 0.897}, "O6": {"Vzz_1e21_V_per_m2": 4.04, "asymmetry": 0.37, "isotope": "17O", "quadrupole_coupling_size_MHz": 2.5, "highest_NQR_line_MHz": 0.732}}}, "structure": {"cell": {"a": 14.671, "b": 3.805, "c": 15.003, "beta": 93}, "sites": [["Bi", "8f", 0.1788, 0.1714, 0.3198], ["Ti", "8f", 0.0522, 0.2506, 0.6403], ["Ti", "8f", 0.1464, 0.2601, 0.017], ["O", "4e", 0, 0.7722, 0.25], ["O", "8f", 0.054, 0.2497, 0.9253], ["O", "8f", 0.0786, 0.2519, 0.1285], ["O", "8f", 0.1376, 0.2469, 0.5345], ["O", "8f", 0.1839, 0.259, 0.7228], ["O", "8f", 0.2309, 0.2333, 0.9172]], "relaxed_in": "r²SCAN", "starting_structure": "a measured one from the Crystallography Open Database"}, "ground_state": {"method": "r²SCAN", "program": "dft", "energy_above_hull_meV_per_atom": 0, "magnetic_order": "none"}, "notes_on_the_results": {"notes": ["By Löwdin's projections, Bi's p orbital along the axis of Vzz holds 0.63 electrons, and the two across it 0.49 each on average. These counts move charge from anions to cations, so they compare only between sites with like neighbours, and to about 0.03 electron. So small an imbalance says little about the gradient.", "Where the asymmetry is near 1, Vzz's sign and axis say little.", "The remaining notes are on the crystal's structure and ground state.", "Without spin–orbit coupling, a wide gap in r²SCAN of an oxide of Bi is typically within about 10% of the measured edge of absorption."]}, "run_times": {"this_property": ["r²SCAN single point with electric field gradients (34 atoms, 96 k-points, 800 eV cutoff): 33 s on 16 vCPUs (AMD EPYC).", "r²SCAN single point (34 atoms, 96 k-points): 29 s on 16 vCPUs (Intel Xeon).", "Together these used 17 vCPU-minutes."]}}